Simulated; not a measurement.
{"formula": "BeAlF5", "space_group": "C2/c", "property": "band gap", "method": {"name": "HSE06, without phonons or spin–orbit coupling, but for the values that name the coupling", "program": "dft"}, "notes": ["Coordinates of k are in the reciprocal axes of the conventional cell."], "structure": {"cell": {"a": 7.047, "b": 7.027, "c": 6.957, "beta": 119.69}, "sites": [["Be", "4e", 0, 0.3775, 0.25], ["Al", "4a", 0, 0, 0], ["F", "4e", 0, 0.931, 0.25], ["F", "8f", -0.0044, 0.2474, 0.0669], ["F", "8f", 0.2058, 0.5038, 0.3508]], "relaxed_in": "r²SCAN", "starting_structure": "a calculated one from the Alexandria database"}, "values": {"band_gap_eV": 10.67, "gap_type": "indirect", "valence_top_at": "zone-boundary point k = (0.5, 0.5, 0)", "conduction_bottom_at": "Γ", "least_direct_gap_eV": 10.72, "least_direct_gap_at": "Γ", "band_gap_with_spin_orbit_eV": 10.67}, "ground_state": {"method": "r²SCAN", "program": "dft", "energy_above_hull_meV_per_atom": 5, "band_gap_eV": 9.21, "magnetic_order": "none"}, "notes_on_the_results": {"notes": ["Spin–orbit coupling doesn't change the gap in r²SCAN on this structure, and so is taken not to change HSE06's."], "on_the_method": {"known_error": "In our tests on 19 halides to which it gave over 6 eV, HSE06 was 2 eV narrower than the measured gap on average."}}, "run_times": {"this_property": ["HSE06 single point with band energies (14 atoms, 32 k-points, bands at 2 k-points): 10 s on 16 vCPUs (Intel Xeon).", "r²SCAN+SOC single point with band energies (14 atoms, 64 k-points, with a search for the band edges over many further k-points): 13 s on 16 vCPUs (AMD EPYC).", "Together these used 6.1 vCPU-minutes.", "Of these, the runs added for a study of the band edges with spin–orbit coupling (methods run: r²SCAN+SOC) used 3.5 vCPU-minutes.", "A calculation may also rest on runs that weren't added for it."]}}